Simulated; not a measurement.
{"formula": "TiCr6P4", "space_group": "P-6m2", "property": "magnetic ground state among collinear orders", "method": {"name": "r²SCAN", "program": "dft", "known_error": "On metals of V to Ni other than oxides and halides in our tests, it told rightly whether a magnet has a net moment or is an antiferromagnet in 82 of 96, made strong magnets' net moments 14% too large on average, and gave moments to 13 of 22 that have no magnetic order. Its competing phases and elements may have used any of our builds. Put on one zero, their energies agreed within 0.13 meV per atom in nine of ten, but about one magnetic run in fifty ended in another state."}, "notes": ["The moments are spins alone, and a site's is that within a sphere whose radius is about 0.4 of its atom's shortest bond.", "A label such as Cr1 counts that element's sites, in the structure's order.", "r²SCAN puts the magnetic metals Cr, Fe and Co too low in energy beside many of their compounds, so one that has been made can seem unstable, most of all where that element is among its competing phases.", "Plain r²SCAN's moments in the antiferromagnetic metals that we tested were about right where the measured ones are large, but 1 to 2 μB too high where those are about 2 μB or less. Plain r²SCAN also gives moments, small or large, to many metals that have no magnetic order."], "caution": "Some of these results are doubtful; see the notes after them.", "structure": {"cell": {"a": 7.079, "c": 3.208}, "sites": [["Ti", "1a", 0, 0, 0], ["Cr", "3j", 0.5389, 0.4611, 0], ["Cr", "3k", 0.1984, 0.8016, 0.5], ["P", "1c", "1/3", "2/3", 0], ["P", "3k", 0.8278, 0.1722, 0.5]], "relaxed_in": "r²SCAN", "starting_structure": "a calculated one, made by putting other elements into a structure from the Materials Project or the Crystallography Open Database and relaxing it with the learned potential PET-OMat"}, "values": {"magnetic_order": "antiferromagnetic", "kind_of_order_is_decided_in_this_method": true, "net_moment_μB_per_formula_unit": 0.0, "site_moments_μB": {"Cr1": [2.43, -2.43, 2.31, -2.31], "Cr2": [1.2, -1.2, 0.07, -0.07]}, "list_of_orders": [{"order": "the ground state's order (spins opposed in half of the Cr1–Cr2 pairs at 2.74 Å and 2/3 of the Cr1–Cr1 pairs at 2.75 Å)", "energy_meV_per_magnetic_atom": -98}, {"order": "spins opposed in all of the Cr1–Cr2 pairs at 2.74 Å, 2/3 of the Cr1–Cr1 pairs at 2.75 Å and none of the Cr2–Cr2 pairs at 2.83 Å", "energy_meV_per_magnetic_atom": -74}, {"order": "spins opposed in half of the Cr1–Cr2 pairs at 2.74 Å, 2/3 of the Cr1–Cr1 pairs at 2.75 Å and 2/3 of the Cr2–Cr2 pairs at 2.83 Å", "energy_meV_per_magnetic_atom": -68}, {"order": "spins opposed in all of the Cr1–Cr2 pairs at 2.74 Å, none of the Cr1–Cr1 pairs at 2.75 Å and none of the Cr2–Cr2 pairs at 2.83 Å (1.2 to 2.3 μB on Cr)", "energy_meV_per_magnetic_atom": 0}]}, "ground_state": {"method": "r²SCAN", "program": "dft", "energy_above_hull_meV_per_atom": 51}, "notes_on_the_results": {"notes": ["By their coarse meshes of k-points, the list's energies can be several meV off.", "Spins are opposed in 2/3 of the Cr1–Cr1 pairs at 2.71 Å and in half of the Cr1–Cr2 pairs at 2.74 Å.", "This is the lowest state found from 22 collinear starts. The list's distances and energies, per magnetic atom, are from rougher runs with fewer k-points, on the structure relaxed from parallel spins. With the two compared states relaxed and with the full k-points, this state lies 117 meV per magnetic atom below the state that parallel spins led to. Some spins of a parallel start turned over by themselves, so there is no relaxed parallel state to compare with. One of the rougher runs did end with its spins parallel, at +8.9 on the list's scale. The list leaves out further states, from −29 up. The atoms that count as magnetic here are 2/3 of the Cr.", "In its magnetic order, a distortion strains the crystal by up to 0.4% and shifts atoms by up to 0.10 Å, which is averaged out in the structure that is given."]}}